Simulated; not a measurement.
{"formula": "Rb4CuHg3F12", "space_group": "I4/mmm", "property": "effective masses", "method": {"name": "r²SCAN without spin–orbit coupling or phonons, as the bare bands' conductivity masses, averaged over each edge's carriers at 300 K", "program": "The DFT code and BoltzTraP2 26.3.1", "known_error": "We have no test on magnets or on bands as narrow as its holes', whose masses depend strongly on the functional, and whose real carriers often hop as small polarons."}, "notes": ["A carrier's mass is the harmonic mean over directions.", "The distance to the next band is the least at one k-point, among the states within 0.1 eV of the edge.", "The moments are held in their order, which a real crystal may have lost at 300 K. Another order, even of nearly the same energy, can halve or double a heavy mass.", "Values are capped at 50 mₑ. A heavier mass is only rough, and the interpolation's noise can make it far too light.", "The calculated cell is nearly 8 copies of a smaller one. That folds the bands, so the next band can be the same one, brought from another wavevector.", "The remaining notes are on the crystal's structure and ground state.", "r²SCAN can choose the wrong magnetic order, or give one to a crystal that really has none."], "caution": "Some of these results are doubtful; see the notes after them.", "structure": {"cell": {"a": 8.842, "c": 9.049}, "sites": [["Rb", "8f", 0.25, 0.25, 0.25], ["Cu", "2a", 0, 0, 0], ["Hg", "2b", 0, 0, 0.5], ["Hg", "4c", 0, 0.5, 0], ["F", "4d", 0, 0.5, 0.25], ["F", "4e", 0, 0, 0.2593], ["F", "8i", 0.2186, 0, 0], ["F", "8j", 0.2412, 0.5, 0]], "relaxed_in": "r²SCAN", "starting_structure": "a calculated one from the Alexandria database"}, "values": {"electron_mass_mₑ": 0.6, "electron_masses_by_direction_mₑ": {"in the ab plane": 0.57, "along c": 0.67}, "electron_density_of_states_mass_mₑ": 0.61, "effective_density_of_conduction_states_at_300_K_per_cm3": 1.2e+19, "distance_to_the_next_conduction_band_of_its_spin_eV": 0.37, "hole_mass_mₑ": 6.0, "hole_masses_by_direction_mₑ": {"in the ab plane": "over 50", "along c": 2.1}, "hole_density_of_states_mass_mₑ": 7.6, "effective_density_of_valence_states_at_300_K_per_cm3": 5.2e+20, "distance_to_the_next_valence_band_of_its_spin_eV": 0.49}, "ground_state": {"method": "r²SCAN", "program": "dft", "energy_above_hull_meV_per_atom": 18, "magnetic_order": "antiferromagnetic", "kind_of_order_is_decided_in_this_method": false}, "notes_on_the_results": {"notes": ["Holes: 60 mₑ in the ab plane and 2.14 along c, with a harmonic mean of 5.99. Their density-of-states mass, with all bands and valleys, is 7.59 mₑ. At the edge's own wavevector, the next band of its spin lies 0.52 eV lower. Among the states within 0.1 eV of the edge, that vertical distance falls to about 0.49 eV.", "The gap of these bands, 1.14 eV, is well under HSE06's, 2.76, but HSE06 can overstate the gaps of such compounds, so either may be the nearer.", "The remaining notes are on the crystal's structure and ground state.", "The crystal's relaxation began in space group Im-3m with 20 atoms in the primitive cell, and didn't keep that symmetry.", "The magnetic order is undecided, since the lowest states are too close to rank with confidence.", "Without a U, the gap in r²SCAN of a compound with moments on an open d shell can be several times too narrow."]}, "run_times": {"this_property": ["r²SCAN single point with band energies, 9 runs (40 atoms, 63 k-points, spin-polarised): from 36 s (bands at 1 k-point) to 6.0 min (bands at 231 k-points) on 16 vCPUs (Intel Xeon), summing to 25 min.", "BoltzTraP2, band interpolation and Boltzmann transport (40 atoms, 8 bands, 377 irreducible k-points): 8 s on 4 vCPUs (AMD EPYC).", "Together these used 6.8 vCPU-hours."]}}